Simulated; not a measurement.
{"reaction": "[MnF₃(H₂O)₃] + e⁻ ⇌ [MnF₃(H₂O)₃]⁻", "what": "Reduction of Mn(III) with 3 × fluoride, at a net charge of 0, to Mn(II), with no proton", "ligand": {"name": "fluoride", "as_a_neutral_molecule": "HF", "SMILES_without_its_movable_protons,_and_with_its_donors_numbered": "[F-:1]"}, "about": "An equilibrium in water at 25 °C and infinite dilution, of the sort that decides what wet etches, cleans and polishes dissolve and keep in solution. A complex here has one central atom, and is given in its lowest form found, with whatever number of bound waters that has. Ions and ligands are crossed to fill series, so many of these species would really precipitate, polymerise or react further, or form too slowly to be seen, and none of that is considered.", "series": ["Reduction of M(III) with 3 × fluoride, at a net charge of 0, to M(II), with no proton", "Reduction of Mn(III) with 3 × L, at a net charge of 0, to Mn(II), with no proton", "Reduction of Mn(III) with n × fluoride, at a net charge of +3 − n, to Mn(II), with no proton", "Reduction of Mn(III) with 3 × fluoride, at a net charge of q, to Mn(II), with no proton"], "method": {"solvent": "There are two models of the water, both inside a continuum. The fuller one gives each solute 12 explicit outer waters, beyond any that are bound to its centre. The other has no outer waters. The continuum has no hydrogen bonds, and hydrates small or highly charged ions too weakly, so without outer waters a reaction that neutralises charge is often too favourable by many powers of ten.", "structures": "The learned potential OrbMol-v2, with a cheap continuum and corrections from DFT, searched the number of bound waters, the donors, the protons' places, the shape and the conformation. The lowest forms were then relaxed in B3LYP-D4 by PySCF, in C-PCM water with SMD's radii, with def2-SVP on H to F, def2-TZVP on heavier atoms (less the main groups' f functions), and diffuse functions on N, chalcogens and halogens. They were ranked by their free energy in ωB97M-V, the main method, less 8 kJ/mol for each bound water, which is our estimate of its gain from outer waters. The lowest was given outer waters, as were any close second and any likely form with one or two more bound waters, which may last only among outer ones. The lowest of those was then taken, by that method and the potential's vibrations, or by DFT's own where those were in doubt. It's used in every method. The model with no outer waters uses the form from which that cluster was begun, which needn't be its own lowest. Except under its clusters, a species is described below as it is with no outer waters.", "outer_waters": "The learned potential searched about 250 arrangements of the outer waters on that form, and B3LYP-D4 relaxed the whole of the likeliest cluster in which the solute keeps its protons and ligands. Its vibrations are from one-sided differences of DFT's forces, less the potential's estimate of their anharmonic error. A solute X has the chemical potential of X(H₂O)₁₂, less that of (H₂O)₁₂ at a twelfth of the liquid's concentration. One minimum so stands for the liquid's many arrangements. Bound waters may come off as it relaxes, which leaves more than 12 outer ones, and those further ones are subtracted at water's own chemical potential. The solute's conformation isn't searched again among the waters, so it may keep an inner hydrogen bond that they would really open. A free ligand, or an ion with only water's ligands, usually has the mean of two or three independent searches. Any CCSD(T) value with outer waters is ωB97M-V's, plus what CCSD(T) changes in the reaction without them, in which each proton is for this counted as H₃O⁺ less H₂O. There is none if a species has another form among the waters.", "free_energies": "All methods share the terms for nuclear motion: a rigid rotor with B3LYP-D4's unscaled harmonic vibrations, from differences of its forces, with Grimme's free-rotor entropy for modes under about 100 cm⁻¹. Small imaginary wavenumbers, which waters' nearly free turns often give, count as real. The terms include the spin's multiplicity and the symmetry number, which for a complex and its clusters is that of its donors on the nearest ideal polyhedron, halved if it's chiral and its ligand isn't. A linear complex has the whole molecule's, if that is larger. Other forms, conformers and orbital degeneracy aren't counted. Solutes are at 1 mol/L, and water is the pure liquid.", "stand_ins": "So it searched again, with a closed-shell element standing in for the centre, for the forms of [MnF₃(H₂O)₃], and for the forms and outer waters of [MnF₃(H₂O)₃]⁻. DFT relaxed both results with the real element, and the second was taken if it was clearly lower or a new form.", "energies": "Final energies are single points by PySCF, in the def2-TZVPD basis with density fitting, in SMD's continuum of water at 25 °C, with SMD18's radii for Br and I and at least 2 Å for each metal. Elements past Kr have def2's scalar-relativistic core potentials, and there is no other relativity, no spin–orbit coupling and no counterpoise correction. The second continuum is C-PCM, with 1.2 times the van der Waals radii (1.32 Å for H, and at least 2.4 Å for metals) and no surface tensions. The values in a vacuum are on the same structures. There most ions with two or more negative charges don't bind their last electrons, which only the basis holds in. Open shells are unrestricted. Several fillings of the centre's open shell were tried where its levels lie close.", "water": "With outer waters, a water molecule's chemical potential is the step from (H₂O)₁₂ to (H₂O)₁₃, by the means of about 16 searches of each. Without them, it's that of one molecule in the continuum, at 55.34 mol/L.", "protons": "With outer waters, the proton's chemical potential is calculated, as the step from (H₂O)₁₂ to H⁺(H₂O)₁₂. Without them it isn't calculated: its hydration free energy is −1112.5 kJ/mol, which Tissandier and colleagues derived from measurements (as given by Kelly, Cramer and Truhlar, J. Phys. Chem. B 111, 408).", "electrons": "The electron is at the standard hydrogen electrode, with H₂ gas at 1 bar calculated in the same method.", "properties": "Charges, spins and Wiberg's bond orders are of ωB97M-V's orbitals in SMD, in intrinsic atomic orbitals that are built on the free atoms' Hartree–Fock orbitals. The frontier levels are that calculation's too, where the lowest empty one is often a diffuse state, and the dipole is about the centre of mass.", "tests": "Of 464 species that were searched again with twice the starts, 13 came out over 14 kJ/mol lower with outer waters, which is 2.5 powers of ten in a constant, and 13 as much higher. The largest fall was 25 kJ/mol. Of 925 searches of outer waters on ions that had several, 1 ended over 25 kJ/mol above their middle one, or the lower of two. Such a stray is left out, but wouldn't be noticed in a complex with a ligand, which nearly always has only one. In 189 reactions with no outer waters, ωB97M-V/def2-QZVPPD was 2.9 kJ/mol from the main method on average (4.2% of their free energies' mean size). In 189 reactions with no outer waters, ωB97M-V by Psi4 was 0.9 kJ/mol from the main method on average (1.3% of their free energies' mean size).", "runs": "The runs below include those on rival forms, whose warnings needn't apply to the forms that are used."}, "results": [{"model": "with 12 outer waters", "equation": "[MnF₃(H₂O)₃] + e⁻ ⇌ [MnF₃(H₂O)₃]⁻", "known_error": "Against 76 potentials that were measured, or follow from measured constants, ωB97M-V's values with 12 outer waters were 0.20 V off on average (34% of their mean size), with a mean error of +0.12. The other methods' average misses were: PBE0-D3(BJ) 0.19, r²SCAN-D4 0.31, CCSD(T) 0.08 (on 12). Between like-charged cases that differ only in the ion or the ligand, the 104 changes were off by 35% of their measured mean size, and 96% of the 83 of 0.2 V or more had the right sign. Within one oxidation state, the 46 changes were off by 14% of their measured mean size, and 100% of the 35 of 0.2 V or more had the right sign. The check of ωB97M-V, whose marks were 0.3 V, 50% and 85%, was passed. For the 5 with this case's charges, the mean error was +0.05, with a standard deviation of 0.33. For the 7 with this ion, the mean error was +0.19, with a standard deviation of 0.16. Too few have this ligand to give an error for those.", "scatter": "Independent searches of one solute's outer waters scatter by about 6 kJ/mol, which here is a standard deviation of about 0.08 in the value.", "standard potential against the hydrogen electrode, in V": {"ωB97M-V": 0.7, "PBE0-D3(BJ)": 0.68, "r²SCAN-D4": 0.2}, "agreement": "The 3 methods agree in sign, and span 0.50, or 71% of ωB97M-V's value. They share the structures and the model of the water, whose errors aren't in that spread."}, {"model": "with no outer waters", "equation": "[MnF₃(H₂O)₃] + e⁻ ⇌ [MnF₃(H₂O)₃]⁻", "known_error": "Against 76 potentials that were measured, or follow from measured constants, ωB97M-V's values with no outer waters were 0.47 V off on average (83% of their mean size), with a mean error of +0.43. The other methods' average misses were: PBE0-D3(BJ) 0.36, r²SCAN-D4 0.27, LC-ωPBE-D3(BJ) 0.44, CCSD(T) 0.29 (on 12). Between like-charged cases that differ only in the ion or the ligand, the 104 changes were off by 29% of their measured mean size, and 99% of the 83 of 0.2 V or more had the right sign. Within one oxidation state, the 46 changes were off by 18% of their measured mean size, and 100% of the 35 of 0.2 V or more had the right sign. The check of ωB97M-V, whose marks were 0.3 V, 50% and 85%, was missed. For the 5 with this case's charges, the mean error was +0.32, with a standard deviation of 0.23. For the 7 with this ion, the mean error was +0.57, with a standard deviation of 0.27. Too few have this ligand to give an error for those.", "standard potential against the hydrogen electrode, in V": {"ωB97M-V": 0.31, "PBE0-D3(BJ)": 0.08, "r²SCAN-D4": -0.41, "LC-ωPBE-D3(BJ)": 0.12}, "agreement": "The 4 methods differ in sign, and span 0.72, or 232% of ωB97M-V's value. They share the structures and the model of the water, whose errors aren't in that spread.", "in_another_continuum": {"ωB97M-V in C-PCM": 0.36}}], "free_energy's_parts_kJ_per_mol, with H₂ as the reductant": {"ωB97M-V energy in a vacuum": 1283.3, "ωB97M-V SMD solvation": -173.0, "the protons' cited hydration": -1112.5, "B3LYP-D4 nuclear motion, with spin and symmetry": -27.7, "total with no outer waters": -29.8, "ωB97M-V change to the model with outer waters": -37.7, "total with 12 outer waters": -67.5}, "species": [{"species": "[MnF₃(H₂O)₃]", "spin": "quintet", "spins_tried": ["quintet"], "ωB97M-V_⟨S²⟩": 6.025, "coordination_number": 6, "shape": "octahedral", "opposite_each_other": ["F and F", "F and H₂O", "H₂O and H₂O"], "bonds_to_the_centre": [{"donor": "F", "B3LYP-D4_lengths_Å": [1.825, 1.826, 1.838], "ωB97M-V_bond_orders": [0.48, 0.48, 0.49]}, {"donor": "H₂O", "B3LYP-D4_lengths_Å": [2.062, 2.285, 2.286], "ωB97M-V_bond_orders": [0.24, 0.14, 0.14]}], "ωB97M-V_charges_e": {"Mn": 1.76, "F, on average": -0.69, "H₂O, on average": 0.1}, "ωB97M-V_spin_on_the_centre": 3.79, "most_positive_proton": {"on": "O", "ωB97M-V_charge_e": 0.443, "B3LYP-D4_bond_length_Å": 0.973}, "ωB97M-V_levels_eV": {"highest filled": -10.602, "lowest empty": -0.588}, "ωB97M-V_dipole_D": 12.87, "ωB97M-V_SMD_solvation_energy_kJ_per_mol": -173.0, "B3LYP-D4_zero_point_energy_kJ_per_mol": 206.1, "symmetry_number": 2, "searched": {"relaxations by the learned potential": 352, "constitutions ranked by DFT": 13, "forms that DFT began to relax": 17}, "other_forms": [{"form": "[MnF₃(H₂O)₂]", "spin": "quintet", "shape": "square pyramidal", "donors": {"F": 3, "H₂O": 2}, "free_energy_above_it_with_no_outer_waters_kJ_per_mol": {"ωB97M-V": 11.4, "PBE0-D3(BJ)": 5.3, "r²SCAN-D4": 9.3, "LC-ωPBE-D3(BJ)": 4.0}}], "B3LYP-D4_harmonic_wavenumbers_cm⁻¹": "36i 55 93 102 121 126 142 151 184 211 213 239 249 255 334 369 389 457 494 501 505 549 578 666 1573 1581 1581 3730 3754 3755 3805 3829 3829", "B3LYP-D4_atoms_Å": "Mn 0.000 0.000 0.000; F 1.613 0.298 -0.831; F 0.423 -1.724 0.422; F -0.588 1.696 -0.335; O -0.953 -0.725 -1.947; O -1.821 -0.332 0.909; O 0.825 0.686 2.019; H -1.675 -0.160 -2.267; H -1.335 -1.616 -1.895; H -1.820 -0.989 1.626; H -2.251 0.464 1.269; H 0.393 1.477 2.379; H 0.767 0.024 2.727", "its_clusters_with_outer_waters": [{"hydrogen_bonds_given_to_the_outer_waters": 5, "hydrogen_bonds_taken_from_them": 5, "ωB97M-V_charge_on_them_e": 0.15, "B3LYP-D4_bonds_to_the_centre_Å": {"F": [1.837, 1.857, 1.864], "H₂O": [1.983, 2.254, 2.306]}, "ωB97M-V_chemical_potential_less_that_with_no_outer_waters_kJ_per_mol": -16.9}], "the_first_cluster's_B3LYP-D4_atoms_Å": "Mn 0.000 0.000 0.000; F 1.748 0.608 -0.143; F 0.608 -1.671 0.460; F -0.625 1.699 -0.442; O -0.073 -0.573 -2.179; O -1.868 -0.639 0.182; O -0.177 0.583 2.224; H -0.645 0.092 -2.635; H -0.536 -1.439 -2.301; H -2.053 -1.399 0.809; H -2.584 0.044 0.335; H -1.035 1.019 2.351; H 0.499 1.243 2.555; O -4.169 0.666 -2.228; H -4.117 0.884 -1.274; H -4.133 -0.321 -2.261; O -2.141 3.228 1.167; H -1.803 3.260 2.075; H -1.455 2.748 0.653; O -2.342 -2.644 1.858; H -3.240 -2.684 2.220; H -1.744 -2.400 2.614; O -1.440 -2.938 -2.388; H -1.212 -3.550 -3.104; H -1.211 -3.410 -1.541; O -4.055 -2.089 -2.382; H -4.485 -2.516 -1.626; H -3.125 -2.422 -2.367; O 2.496 3.052 0.549; H 1.977 3.721 0.078; H 2.198 2.181 0.191; O -0.721 -3.972 0.002; H -1.444 -3.759 0.628; H -0.099 -3.228 0.158; O -0.496 -1.789 3.635; H -0.778 -1.582 4.539; H -0.325 -0.916 3.210; O 1.643 2.353 3.058; H 1.961 2.740 2.206; H 1.249 3.091 3.547; O -1.671 1.527 -2.997; H -2.589 1.219 -2.785; H -1.345 1.870 -2.143; O -3.786 1.163 0.533; H -3.318 1.971 0.866; H -4.459 0.943 1.195; O 5.256 3.400 0.439; H 4.279 3.280 0.485; H 5.535 3.484 1.362"}, {"species": "[MnF₃(H₂O)₃]⁻", "spin": "sextet", "spins_tried": ["sextet"], "ωB97M-V_⟨S²⟩": 8.752, "coordination_number": 6, "shape": "distorted octahedral", "opposite_each_other": ["F and H₂O", "F and H₂O", "F and H₂O"], "bonds_to_the_centre": [{"donor": "F", "B3LYP-D4_lengths_Å": [2.044, 2.045, 2.047], "ωB97M-V_bond_orders": [0.23, 0.23, 0.23]}, {"donor": "H₂O", "B3LYP-D4_lengths_Å": [2.39, 2.39, 2.394], "ωB97M-V_bond_orders": [0.1, 0.1, 0.1]}], "ωB97M-V_charges_e": {"Mn": 1.45, "F, on average": -0.83, "H₂O, on average": 0.01}, "ωB97M-V_spin_on_the_centre": 4.78, "most_positive_proton": {"on": "O", "ωB97M-V_charge_e": 0.419, "B3LYP-D4_bond_length_Å": 0.97}, "ωB97M-V_levels_eV": {"highest filled": -8.829, "lowest empty": 0.718}, "ωB97M-V_dipole_D": 12.84, "ωB97M-V_SMD_solvation_energy_kJ_per_mol": -346.0, "B3LYP-D4_zero_point_energy_kJ_per_mol": 198.0, "symmetry_number": 3, "searched": {"relaxations by the learned potential": 704, "constitutions ranked by DFT": 27, "forms that DFT began to relax": 25}, "other_forms": [{"form": "[MnF₃(H₂O)₂]⁻", "spin": "sextet", "shape": "trigonal bipyramidal", "donors": {"F": 3, "H₂O": 2}, "free_energy_above_it_with_no_outer_waters_kJ_per_mol": {"ωB97M-V": -14.1, "PBE0-D3(BJ)": -15.9, "r²SCAN-D4": -9.0, "LC-ωPBE-D3(BJ)": -20.1}}, {"form": "[MnF₃(H₂O)]⁻", "spin": "sextet", "shape": "tetrahedral", "donors": {"F": 3, "H₂O": 1}, "free_energy_above_it_with_no_outer_waters_kJ_per_mol": {"ωB97M-V": -15.2, "PBE0-D3(BJ)": -21.5, "r²SCAN-D4": -9.7, "LC-ωPBE-D3(BJ)": -27.2}}], "B3LYP-D4_harmonic_wavenumbers_cm⁻¹": "66i 60i 66 69 70 89 98 100 116 166 168 211 270 277 286 363 366 373 375 378 388 578 583 593 1566 1566 1570 3611 3624 3627 3812 3813 3813", "B3LYP-D4_atoms_Å": "Mn 0.000 0.000 0.000; F -0.425 0.067 -1.998; F 1.299 1.548 0.323; F 1.132 -1.687 0.233; O -0.116 0.542 2.329; O -1.515 -1.779 0.502; O -1.946 1.366 -0.237; H -1.865 1.118 -1.179; H 0.497 1.256 2.057; H -0.689 -2.295 0.596; H -2.770 0.952 0.065; H -1.899 -1.750 1.392; H -0.931 0.995 2.597", "forms_compared_with_outer_waters": {"about": "Each is from its own search, and as DFT left it. Their free energies are by ωB97M-V and the learned potential's vibrations, and are unsure by about 10 kJ/mol. ", "forms": [{"form": "[MnF₃(H₂O)₃]⁻", "spin": "sextet", "shape": "octahedral", "donors": {"F": 3, "H₂O": 3}, "free_energy_kJ_per_mol": 0}, {"form": "[MnF₃(H₂O)₂]⁻", "spin": "sextet", "shape": "square pyramidal", "donors": {"F": 3, "H₂O": 2}, "free_energy_kJ_per_mol": 13}]}, "its_clusters_with_outer_waters": [{"hydrogen_bonds_given_to_the_outer_waters": 6, "hydrogen_bonds_taken_from_them": 8, "ωB97M-V_charge_on_them_e": -0.22, "B3LYP-D4_bonds_to_the_centre_Å": {"F": [2.055, 2.102, 2.117], "H₂O": [2.287, 2.317, 2.343]}, "ωB97M-V_chemical_potential_less_that_with_no_outer_waters_kJ_per_mol": -61.6}], "the_first_cluster's_B3LYP-D4_atoms_Å": "Mn 0.000 0.000 0.000; F 0.078 -1.035 -1.845; F 1.692 1.216 -0.280; F 1.098 -1.442 0.967; O -0.522 1.269 1.830; O -1.960 -1.088 0.586; O -1.257 1.594 -1.170; H -0.952 1.534 -2.106; H -0.752 2.191 1.553; H -1.916 -2.076 0.513; H -2.190 1.266 -1.177; H -2.172 -0.903 1.530; H -1.278 0.913 2.349; O -0.954 3.691 0.630; H 0.024 3.841 0.606; H -1.120 3.108 -0.143; O -0.141 0.880 -3.596; H -0.770 0.640 -4.293; H -0.031 0.059 -3.046; O -0.079 -1.328 4.421; H 0.593 -0.667 4.147; H 0.034 -2.086 3.796; O 3.521 0.549 1.499; H 2.868 0.788 0.789; H 4.111 1.316 1.562; O -3.707 0.393 -0.890; H -3.188 -0.272 -0.374; H -4.011 -0.079 -1.680; O 1.799 3.715 0.602; H 1.796 2.781 0.271; H 2.028 3.649 1.557; O -2.257 -0.311 3.202; H -3.021 -0.166 3.778; H -1.530 -0.696 3.765; O 0.255 -3.293 2.507; H 0.622 -2.591 1.891; H -0.524 -3.620 2.020; O 1.600 0.838 3.504; H 0.839 1.035 2.905; H 2.330 0.619 2.879; O 0.034 -3.621 -1.653; H -0.273 -3.978 -2.500; H 0.061 -2.631 -1.777; O -1.687 -3.786 0.423; H -2.472 -4.308 0.200; H -1.092 -3.830 -0.374; O 2.392 3.511 3.354; H 2.101 2.586 3.537; H 1.797 4.068 3.878"}], "run_times": ["a search by a learned potential (OrbMol-v2, with a cheap continuum), with single points and forces by B3LYP-D4 in C-PCM water in PySCF, 2 runs (13 atoms): 198 to 218 s each on 8 vCPUs (AMD EPYC).", "relaxation of the likeliest forms by B3LYP-D4 in C-PCM water, in PySCF, 6 runs (10 to 13 atoms): 217 to 517 s each on 8 vCPUs (AMD EPYC, Intel Xeon).", "a search by a learned potential (OrbMol-v2, with a cheap continuum and a closed-shell stand-in for the centre), with single points and forces by B3LYP-D4 in C-PCM water in PySCF, 2 runs (13 atoms): 139 to 220 s each on 8 vCPUs (AMD EPYC).", "a search by a learned potential (OrbMol-v2, with a cheap continuum), with single points by B3LYP-D4 in C-PCM water in PySCF, 2 runs (3 to 13 atoms): 18 to 97 s each on 8 vCPUs (AMD EPYC, Intel Xeon).", "relaxation of the likeliest forms by B3LYP-D4 in C-PCM water, in PySCF (3 atoms): 17 s on 4 vCPUs (AMD EPYC).", "vibrations by B3LYP-D4 in C-PCM water, in PySCF, 5 runs (2 to 10 atoms): 5 to 294 s each on 4 vCPUs (AMD EPYC).", "def2-TZVPD single points in PySCF, in four functionals in SMD water, and in ωB97M-V also in C-PCM and a vacuum, 12 runs (2 to 13 atoms): 5 to 445 s each on 4 vCPUs (AMD EPYC, Intel Xeon).", "vibrations by B3LYP-D4 in C-PCM water, in PySCF, 2 runs (13 atoms): 184 to 218 s each on 16 vCPUs (Intel Xeon).", "a search of outer waters by a learned potential (OrbMol-v2, with a cheap continuum), 3 runs (46 to 49 atoms): 594 to 988 s each on 32 vCPUs (AMD EPYC, Intel Xeon).", "relaxation with outer waters by B3LYP-D4 in C-PCM water, in PySCF, 5 runs (46 to 49 atoms): 574 to 1,200 s each on 16 vCPUs (AMD EPYC, Intel Xeon).", "vibrations with outer waters by B3LYP-D4 in C-PCM water, in PySCF, 6 runs (49 atoms): 973 to 1,364 s each on 32 vCPUs (AMD EPYC, Intel Xeon).", "def2-TZVPD single points in PySCF, in three functionals in SMD water, 3 runs (46 to 49 atoms): 952 to 1,254 s each on 16 vCPUs (AMD EPYC, Intel Xeon).", "a search by a learned potential (OrbMol-v2, with a cheap continuum and a closed-shell stand-in for the centre), with single points by B3LYP-D4 in C-PCM water in PySCF (10 atoms): 84 s on 8 vCPUs (Intel Xeon).", "a search of outer waters by a learned potential (OrbMol-v2, with a cheap continuum), with a closed-shell stand-in for the centre, 2 runs (46 to 49 atoms): 773 to 869 s each on 32 vCPUs (Intel Xeon).", "relaxation by B3LYP-D4 in C-PCM water, in PySCF (2 atoms): 17 s on 4 vCPUs (AMD EPYC)."]}